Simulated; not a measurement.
{"material": "amorphous La₅₂Nb₄₈ oxide", "nominal_atomic_percent": {"La": 17.45, "Nb": 16.11, "O": 66.44}, "how_its_cells_were_made": "The learned potential PET-MAD-S 1.6 cooled 6 melts of about 101 atoms (starting temperature 3600 to 4400 K) at 80 to 96 K/ps, with its pressure corrected to DFT's, to 45% of their starting temperature, and then to 300 K in a few ps. VASP, in r²SCAN+rVV10 without spin, then relaxed each glass's atoms and volume at 0 K. Springs kept the hot anions from pairing. So fast a quench leaves more disorder than a real glass has, and the composition may really crystallise or unmix.", "cell": "Number 6 of 6. One cell's values scatter about the glass's.", "atoms_in_the_cell": {"La": 17, "Nb": 17, "O": 68}, "structure": {"method": "A learned potential's quench, last relaxed in r²SCAN+rVV10 by our DFT code.", "cubic_cell_side_angstrom": 11.481, "positions_angstrom": {"La": [[11.13, 9.01, 8.09], [2.07, 0.13, 11.27], [5.68, 1.41, 5.16], [3.09, 7.14, 10.28], [8.71, 1.09, 9.74], [10.68, 8.96, 4.07], [0.39, 1.16, 3.03], [0.83, 1.71, 8.23], [8.15, 7.08, 1.88], [10.97, 4.83, 4.21], [7.6, 8.37, 9.25], [6.12, 4.58, 7.61], [2.68, 7.38, 6.27], [7.82, 0.39, 2.0], [2.7, 3.51, 5.7], [6.5, 9.04, 4.85], [3.23, 3.24, 2.2]], "Nb": [[9.45, 2.83, 6.75], [5.43, 8.99, 0.4], [11.27, 6.6, 0.83], [6.38, 3.45, 11.39], [5.07, 5.85, 4.49], [4.38, 11.22, 2.43], [11.15, 2.91, 0.16], [0.58, 5.16, 7.97], [8.79, 6.51, 6.55], [4.87, 1.23, 8.64], [4.57, 9.77, 8.04], [9.22, 4.9, 9.68], [3.5, 3.91, 9.86], [7.41, 4.03, 3.42], [10.58, 10.02, 11.43], [9.08, 0.33, 5.11], [1.78, 10.75, 5.95]], "O": [[10.07, 1.35, 7.86], [3.36, 9.8, 6.39], [8.96, 4.93, 2.89], [9.31, 3.32, 10.79], [7.84, 2.26, 3.59], [1.4, 2.37, 0.78], [7.23, 8.38, 0.15], [0.6, 9.89, 10.24], [10.1, 6.87, 5.27], [4.55, 10.76, 4.19], [4.29, 5.42, 6.25], [4.76, 2.59, 7.18], [8.39, 8.54, 3.53], [10.18, 8.44, 0.89], [10.26, 1.9, 5.06], [8.46, 3.47, 8.32], [11.48, 4.74, 0.92], [0.85, 8.81, 5.97], [9.76, 6.27, 10.94], [7.19, 1.83, 0.08], [8.93, 4.48, 5.78], [1.28, 7.39, 0.26], [7.98, 1.63, 6.26], [11.13, 6.83, 2.7], [9.14, 11.26, 0.22], [4.57, 7.65, 4.72], [2.08, 1.14, 6.12], [9.49, 9.76, 9.66], [6.43, 0.5, 9.27], [10.18, 5.77, 7.97], [3.54, 8.18, 8.25], [3.76, 11.1, 9.21], [2.39, 4.92, 10.86], [9.77, 11.31, 3.39], [9.8, 10.39, 5.96], [5.49, 1.17, 2.3], [6.04, 9.95, 2.03], [7.03, 6.62, 5.93], [5.59, 3.02, 9.54], [11.33, 1.4, 10.39], [6.42, 3.87, 1.83], [7.34, 4.9, 10.73], [0.82, 10.92, 7.57], [3.15, 1.95, 9.62], [1.22, 6.84, 8.51], [7.85, 6.05, 8.52], [1.16, 5.51, 6.12], [0.24, 10.93, 1.16], [4.55, 7.47, 0.73], [7.35, 11.2, 4.5], [10.25, 2.19, 1.56], [11.32, 3.46, 6.86], [3.94, 2.45, 4.19], [6.22, 4.1, 4.95], [3.93, 10.31, 0.64], [8.98, 8.2, 7.33], [3.63, 5.19, 3.6], [4.41, 5.4, 9.16], [6.51, 6.09, 3.24], [5.03, 0.06, 7.08], [6.21, 9.16, 7.39], [11.22, 4.23, 9.57], [5.29, 9.07, 9.94], [2.73, 0.66, 2.15], [1.23, 3.36, 3.73], [1.02, 10.72, 4.24], [4.44, 3.57, 0.16], [2.13, 3.96, 8.26]]}}, "density": {"method": "The volume that VASP's r²SCAN+rVV10 gave after the learned potential's quench.", "known_error": "It was 4% from the measured density (root mean square) in 45 oxide glasses and dense films.", "g_per_cm3": 5.52}, "thermal_conductivity": {"method": "Calculated by the harmonic theory of Allen and Feldman, in r²SCAN+rVV10 without spin, by our plane-wave PAW DFT code. That relaxed the cell's atoms again at its volume, to 0.003 eV/Å, and found its force constants by perturbation theory, at 500 eV and Γ. They were interpolated to 4×4×4 wavevectors, with the long-ranged forces of the Born charges. A mode's diffusivity sums its couplings to the others by the heat flux, and we gave that sum's delta function a Gaussian's standard deviation of 0.95 meV, which is four spacings of the lower half of the modes. The modes have Bose–Einstein statistics, and the structure is frozen at every temperature. Anharmonicity, the long free paths of sound waves, any electrons' heat and a film's interfaces are left out.", "known_error": "It usually reads low, and it failed its check on films. For about 55 bulk oxide glasses at room temperature, it gave a median 0.8 of the measured value, and 0.65 to 1.1 for eight in ten. About a quarter of those were measured as diffusivities, which we multiplied by our own heat capacities. For 19 oxide and nitride films the median was 0.8 too, but that range was 0.5 to 1.6, and it predicted the changes between one laboratory's films no better than assuming none. In–Zn and In–Ga–Zn oxides read 0.45 to 0.75, and no oxide of Hf or Zr could be checked. Other temperatures are nearly unchecked, and the cold values can be much lower still, as Si₃N₄'s was at 100 K.", "at_300_k_w_per_m_k": 0.707, "along_x_y_and_z_at_300_k_w_per_m_k": [0.701, 0.713, 0.706], "by_temperature_w_per_m_k": {"100 K": 0.38, "150 K": 0.505, "200 K": 0.595, "250 K": 0.66, "300 K": 0.707, "400 K": 0.766, "500 K": 0.799, "600 K": 0.819}}, "dielectric_response": {"method": "Perturbation theory in r²SCAN+rVV10 by our DFT code, on a shifted 2×2×2 mesh, with the ions' part from the harmonic modes at Γ. One soft mode can dominate that part in a cell.", "known_error": "These weren't themselves checked against measurements. In 356 oxide cells both constants were a median 2% above those of a method in VASP, whose static constant erred by about 25% against measured oxides. That one was 1.6 to 1.8 times too high for five of nine films with much La or Zr, and only 0.4 to 0.6 of the four highest measured constants, those of Nb₂O₅, SrTa₂O₆, LaLuO₃ and a bismuth borate.", "electronic_dielectric_constant": 4.34, "static_dielectric_constant": 22.8, "mean_born_charges_e": {"La": 4.36, "Nb": 5.49, "O": -2.46}}, "run_times": ["r²SCAN+rVV10 relaxation, perturbation theory with a field and Allen–Feldman sums in our DFT code (102 atoms): 714 s on 16 vCPUs (AMD EPYC)."]}